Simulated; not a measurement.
{"formula": "VCo2Ni", "space_group": "R-3m", "property": "orbital make-up of the electronic states", "method": {"name": "r²SCAN, with Löwdin's projections of the states", "program": "our DFT code", "known_error": "In our tests on 61 crystals, our DFT code and VASP agreed within 0.05 eV on a centre and 1 point on a share nine times in ten, but another choice of orbitals often changes a share by 10 to 60% of itself, and typically moves a centre by 0.1 eV, or by 0.3 for an early metal's d and 0.7 for a metal's p."}, "notes": ["Our DFT code projects the states on free atoms' orbitals, made orthogonal by Löwdin's method, and our own script averages over energy, so counts and shares are approximate.", "A shell's centre is the mean energy of the middle 80% of its filled states, over all its element's atoms, and its marks are the means around their 10% and 90% points. Its count includes its share of the bonds, so a formally empty shell has one too.", "Energies are from the Fermi level, and states are counted down to −12 eV, or −17 for V 3d. A shell may have gaps between its marks, so its centre is a mean and needn't be a level. Weight in a distant band can pull a mark far out, and the centre too.", "Densities of states are of both spins, and are converged to about 5%, except beside narrow peaks and in dips. Those at the Fermi level are averaged over about 0.1 eV, so beside a steep edge they take in its tail.", "The rest of the states lies in shells that aren't named, such as most elements' outer s, or in no orbital, as between the atoms. Most metals' empty p shells aren't projected on, so their neighbours' counts and shares take in part of that weight.", "The remaining notes are on the crystal's structure and ground state.", "r²SCAN puts the magnetic metals Cr, Fe and Co too low in energy beside many of their compounds, so one that has been made can seem unstable, most of all where that element is among its competing phases.", "r²SCAN can give a metal moments that are too large, or that the real one lacks, and can choose the wrong order."], "structure": {"cell": {"a": 4.981, "c": 18.209}, "sites": [["V", "3a", 0, 0, 0], ["V", "6c", 0, 0, 0.2159], ["Co", "18h", 0.1628, 0.8372, 0.5559], ["Ni", "9e", 0.5, 0, 0]], "relaxed_in": "r²SCAN", "starting_structure": "a calculated one from the Materials Project"}, "values": {"filled_shells": {"V 3d": {"electrons_per_atom": 3.9, "centre_eV": -2.76, "lower_mark_eV": -4.8, "upper_mark_eV": -0.9}, "Co 3d": {"electrons_per_atom": 7.8, "centre_eV": -2.46, "lower_mark_eV": -4.4, "upper_mark_eV": -0.8}, "Ni 3d": {"electrons_per_atom": 8.8, "centre_eV": -2.49, "lower_mark_eV": -4.3, "upper_mark_eV": -1.0}}, "states_at_the_fermi_level_per_eV_per_atom": 0.61, "mean_states_per_eV_per_atom_in_ranges_from_the_fermi_level": {"−1.5 to 0 eV": 1.27, "−0.3 to 0 eV": 0.5, "0 to 0.3 eV": 0.59, "0 to 1.5 eV": 1.33}, "shares_at_the_fermi_level_percent": {"Co 3d": 45, "Ni 3d": 26, "V 3d": 17, "the rest": 12}, "states_at_the_fermi_level_per_eV_per_atom_of_its_element": {"V 3d": 0.42, "Co 3d": 0.56, "Ni 3d": 0.63}}, "ground_state": {"method": "r²SCAN", "program": "our DFT code", "energy_above_hull_meV_per_atom": 14, "magnetic_order": "ferrimagnetic"}, "notes_on_the_results": {"notes": ["Within 1.5 eV of the Fermi level the density of states, per eV and atom and averaged over about 0.1 eV, is highest (2.22) at the lower end of that range. Within 1.5 eV of the Fermi level it is lowest (0.41) at −0.25 eV."]}, "run_times": {"this_property": ["Our DFT code, r²SCAN single point with density of states (12 atoms, 9×9×9 k-mesh, 16×16×16 k-mesh for the density of states, spin-polarised): 64 s on 16 vCPUs (AMD EPYC)."]}}